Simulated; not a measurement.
{"formula": "Sc3IrPd2", "space_group": "Cmmm", "property": "orbital make-up of the electronic states", "method": {"name": "r²SCAN, with Löwdin's projections of the states", "program": "our DFT code", "known_error": "In our tests on 61 crystals, our DFT code and VASP agreed within 0.05 eV on a centre and 1 point on a share nine times in ten, but another choice of orbitals often changes a share by 10 to 60% of itself, and typically moves a centre by 0.1 eV, or by 0.3 for an early metal's d and 0.7 for a metal's p."}, "notes": ["Our DFT code projects the states on free atoms' orbitals, made orthogonal by Löwdin's method, and our own script averages over energy, so counts and shares are approximate.", "A shell's centre is the mean energy of the middle 80% of its filled states, over all its element's atoms, and its marks are the means around their 10% and 90% points. Its count includes its share of the bonds, so a formally empty shell has one too.", "Energies are from the Fermi level, and states are counted down to −12 eV, or −17 for Sc 3d. A shell may have gaps between its marks, so its centre is a mean and needn't be a level. Weight in a distant band can pull a mark far out, and the centre too.", "Densities of states are of both spins, and are converged to about 5%, except beside narrow peaks and in dips. Those at the Fermi level are averaged over about 0.1 eV, so beside a steep edge they take in its tail.", "The rest of the states lies in shells that aren't named, such as most elements' outer s, or in no orbital, as between the atoms. Most metals' empty p shells aren't projected on, so their neighbours' counts and shares take in part of that weight.", "The d shell of Sc is wide enough to take in part of the neighbours' states, so its weight in the filled states and at the Fermi level can be too high.", "These states are calculated without spin–orbit coupling, which would split Ir 5d."], "structure": {"cell": {"a": 4.613, "b": 13.837, "c": 6.552}, "sites": [["Sc", "4k", 0, 0, 0.2454], ["Sc", "8n", 0, 0.3311, 0.2432], ["Ir", "4i", 0, 0.1654, 0], ["Pd", "2b", 0.5, 0, 0], ["Pd", "2c", 0.5, 0, 0.5], ["Pd", "4j", 0, 0.1665, 0.5]], "relaxed_in": "r²SCAN", "starting_structure": "a calculated one from the Alexandria database"}, "values": {"filled_shells": {"Sc 3d": {"electrons_per_atom": 1.8, "centre_eV": -2.73, "lower_mark_eV": -4.7, "upper_mark_eV": -0.4}, "Ir 5d": {"electrons_per_atom": 8.1, "centre_eV": -3.08, "lower_mark_eV": -4.4, "upper_mark_eV": -1.9}, "Pd 4d": {"electrons_per_atom": 9.3, "centre_eV": -3.72, "lower_mark_eV": -4.6, "upper_mark_eV": -2.5}}, "states_at_the_fermi_level_per_eV_per_atom": 0.55, "mean_states_per_eV_per_atom_in_ranges_from_the_fermi_level": {"−1.5 to 0 eV": 0.41, "−0.3 to 0 eV": 0.52, "0 to 0.3 eV": 0.6, "0 to 1.5 eV": 0.91}, "shares_at_the_fermi_level_percent": {"Sc 3d": 46, "Pd 4d": 13, "Ir 5d": 11, "the rest": 30}, "states_at_the_fermi_level_per_eV_per_atom_of_its_element": {"Sc 3d": 0.51, "Ir 5d": 0.36, "Pd 4d": 0.22}}, "ground_state": {"method": "r²SCAN", "program": "our DFT code", "energy_above_hull_meV_per_atom": 8, "magnetic_order": "none"}, "notes_on_the_results": {"notes": ["Within 1.5 eV of the Fermi level the density of states, per eV and atom and averaged over about 0.1 eV, is highest (1.47) at the upper end of that range. Within 1.5 eV of the Fermi level it is lowest (0.25) at −0.75 eV."]}, "run_times": {"this_property": ["Our DFT code, r²SCAN single point with density of states (12 atoms, 384 k-points, 2,250-point k-mesh for the density of states): 43 s on 16 vCPUs (AMD EPYC)."]}}